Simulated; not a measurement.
{"formula": "C10H12N4O2SZn", "space_group": "P-1", "property": "Bader charges", "method": {"name": "r²SCAN+rVV10, with Bader's analysis of the density", "program": "our DFT code", "known_error": "In our tests on over 100 crystals, our DFT code's and VASP's mean charges of an element differed by 0.01 e in the median, and by about 0.3 e at most, in perchlorates, where our DFT code's match a calculation with all the electrons."}, "notes": ["Sites are numbered by element in the order of the structure's list, and are given only where an element's atoms differ by 0.05 e or more.", "A Bader charge is not an oxidation state: in a salt it's usually smaller, and in an alloy it also counts how the atoms share the space.", "Our own script averages the atoms' charges, and gives any maximum of the density on a bond between two like atoms of a non-metal or metalloid to those atoms.", "The remaining notes are on the crystal's structure and ground state.", "In a crystal of molecules, the gap in r²SCAN+rVV10 was typically 35 to 45% narrower than by G₀W₀ in our tests."], "structure": {"cell": {"a": 7.104, "b": 8.294, "c": 10.425, "alpha": 77.42, "beta": 90.4, "gamma": 73.48}, "sites": [["Zn", "2i", -0.0078, 0.0653, 0.1521], ["C", "2i", 0.0288, 0.7209, 0.4979], ["C", "2i", 0.0663, 0.7916, 0.612], ["C", "2i", 0.0857, 0.249, 0.8947], ["C", "2i", 0.1507, 0.4037, 0.833], ["C", "2i", 0.2629, 0.7368, 0.6807], ["C", "2i", 0.3825, 0.9611, 0.3144], ["C", "2i", 0.3841, 0.3783, 0.1696], ["C", "2i", 0.3928, 0.4169, 0.2922], ["C", "2i", 0.4303, 0.6427, 0.6311], ["C", "2i", 0.4452, 0.7226, 0.8705], ["O", "2i", 0.0168, 0.7444, 0.0076], ["O", "2i", 0.1395, 0.12, 0.8427], ["N", "2i", 0.0697, 0.106, 0.3361], ["N", "2i", 0.2745, 0.7769, 0.7984], ["N", "2i", 0.2564, 0.0498, 0.3877], ["N", "2i", 0.4279, 0.0958, 0.64], ["H", "2i", 0.0499, 0.8002, 0.4036], ["H", "2i", 0.0974, 0.5097, 0.8819], ["H", "2i", 0.1224, 0.285, 0.505], ["H", "2i", 0.0989, 0.4457, 0.7288], ["H", "2i", 0.1284, 0.591, 0.5071], ["H", "2i", 0.3117, 0.3649, 0.8365], ["H", "2i", 0.2493, 0.4242, 0.1066], ["H", "2i", 0.2622, 0.4939, 0.3275], ["H", "2i", 0.326, 0.1266, 0.7057], ["H", "2i", 0.3834, 0.0646, 0.5575], ["H", "2i", 0.4215, 0.6186, 0.5336], ["H", "2i", 0.4439, 0.7613, 0.9635], ["S", "2i", 0.3262, 0.9112, 0.1689]], "relaxed_in": "r²SCAN+rVV10", "starting_structure": "a measured one from the Crystallography Open Database"}, "values": {"mean_charges_e": {"Zn": 1.26, "C": 0.43, "O": -1.28, "N": -1.07, "H": 0.13, "S": -0.26}, "charges_of_unlike_sites_e": {"C1": -0.03, "C2": 0.65, "C3": 1.71, "C4": -0.06, "C5": 0.53, "C6": 0.95, "C7": -0.01, "C8": -0.02, "C9": -0.02, "C10": 0.56, "N1": -0.87, "N2": -1.34, "N3": -0.75, "N4": -1.32, "H1": 0.07, "H2": 0.07, "H3": 0.05, "H4": 0.02, "H5": 0.01, "H6": 0.07, "H7": 0.09, "H8": 0.06, "H9": 0.49, "H10": 0.48, "H11": 0.06, "H12": 0.1}, "mean_basin_volumes_Å3": {"Zn": 10.6, "C": 9.2, "O": 15.5, "N": 13.3, "H": 5.7, "S": 30.3}}, "ground_state": {"method": "r²SCAN+rVV10", "program": "our DFT code", "energy_above_hull_meV_per_atom": 199, "magnetic_order": "none"}, "notes_on_the_results": {"notes": ["The remaining notes are on the crystal's structure and ground state.", "Its volume ends 6% smaller than in the measured structure from which it began. The calculation leaves out thermal and zero-point expansion."]}, "run_times": {"this_property": ["Our DFT code, r²SCAN+rVV10 single point with Bader charges (60 atoms, 72 k-points): 82 s on 16 vCPUs (Intel Xeon)."]}}